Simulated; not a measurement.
{"formula": "LiTaO3", "space_group": "R3c", "property": "a dopant's or impurity's charge states, levels and formation energy", "of": {"defect": "Sb on Ta's site"}, "series": ["Guests on Ta's site in LiTaO3 (R3c)", "Sb on Ta's site in different crystals"], "results": {"r²SCAN": {"method": {"name": "r²SCAN supercell at one k-point, searched from several starting structures in PBEsol, corrected for its size, and set against HSE06's band edges, with the energies of the states that are stable or nearly so from a larger supercell of 190 atoms", "program": "VASP 6.6.1 for the supercells and the alignment of the band edges, and our DFT code for the host's permittivities, gap in HSE06 and competing phases, with our own scripts for the search, the relaxations and the size correction", "known_error": "As it's run here, against 16 measured levels of s and p elements on a site (12 in Si or Ge), this method was 0.09 eV off on average, or 7% of the gap (34% at worst), where guessing mid-gap is 31% off. That passed our mark. It gave no value for 2 more. The tests of the method as it's run here weren't blind: the calculation, and our rules for which values count, were refined after results on those cases had been seen, though nothing was fitted to them. Localised holes have come out as much as 0.8 eV too deep, which for Zn in Ga₂O₃ was 108% of the measured depth. Formation energies were checked only for 8 interstitial 3d metals in Si, and were 0.43 eV (16%) from measured ones on average, and mostly too low.", "formation_energies": "They are VASP's, all raised by 0.20 eV, which is our DFT code's difference from it on single points at a charge of 0, each with its own elements. That is because VASP's PAW files here are lighter."}, "values": {"host_band_gap_in_HSE06_eV": 5.44, "stable_charges": [1, 0, -2], "further_charges_may_be_stable": true, "transition_levels": [{"charges": "+1/0", "rests_on": "the carrier's orbital in the distorted cell without it, which avoids self-interaction", "above_valence_band_eV": 0.95, "below_conduction_band_eV": 4.49, "kind": "hole localised at the defect"}, {"charges": "0/-2", "above_valence_band_eV": 4.46, "below_conduction_band_eV": 0.98}], "formation_energy_with_fermi_level_at_valence_band_top_eV": {"+1": -0.85, "0": 0.1, "-1": 4.93, "-2": 9.02}, "formation_energy_with_fermi_level_in_mid_gap_eV": 0.1, "growth_for_these_energies": {"favours_the_defect": "most", "chemical_potentials_from_elements_at_0_K_eV": {"Sb": -3.04, "Ta": -8.51}, "in_equilibrium_with": ["solid LiSbO₃ from the Materials Project"]}, "unpaired_electrons": {"+1": 1, "0": 0, "-2": 0}, "capture_of_a_carrier": {"charge_before": -2, "captures": "hole", "zero_phonon_line_eV": 4.09, "relaxation_energy_eV": 1.13, "mean_phonon_energy_meV": 75, "huang_rhys_factor": 15.1, "classical_barrier_to_nonradiative_capture_eV": 1.93, "emission_peak_if_radiative_eV": 2.96, "emission_width_at_300_K_eV": 0.73}}, "bader_charges": {"method": "Bader's partition of r²SCAN's density in our DFT code, on VASP's structures and spins, in units of e. They are usually much smaller than formal charges.", "by_the_cell's_charge": {"+2": {"guest": 3.09, "atom_that_it_replaces": 3.05, "nearest_neighbours": [{"element": "O", "count": 6, "mean_charge": -1.22, "in_the_perfect_crystal": -1.32}]}, "0": {"guest": 3.14, "atom_that_it_replaces": 3.05, "nearest_neighbours": [{"element": "O", "count": 6, "mean_charge": -1.34, "in_the_perfect_crystal": -1.32}]}, "−2": {"guest": 2.15, "atom_that_it_replaces": 3.05, "nearest_neighbours": [{"element": "O", "count": 6, "mean_charge": -1.32, "in_the_perfect_crystal": -1.32}]}}}, "second_code": {"method": "Our DFT code repeated the stable states in r²SCAN as single points on VASP's structures and spins, with its own PAW files and its own energies of the elements. It then searched each for a lower electronic state, with the spin free and the atoms held. The structures, the band edges, any change in a larger supercell and any hydrogen-like estimate are taken from the first calculation, so those aren't checked. For a localised carrier only the closed shell at its structure was repeated, since its energy is taken from that.", "levels_above_valence_band": {"(+1/0)": {"VASP_eV": 0.95, "dft_eV": 0.95, "difference_as_percent_of_the_gap": 0.1}, "(0/−2)": {"VASP_eV": 4.46, "dft_eV": 4.47, "difference_as_percent_of_the_gap": 0.2}}, "formation_energy_from_the_elements_in_mid_gap": {"VASP_eV": 5.37, "dft_eV": 5.56, "difference_as_percent": 3.7}, "search_by_charge": {"+2": "It found no state more than 0.05 eV lower.", "0": "It found no state more than 0.05 eV lower.", "−2": "It found no state more than 0.05 eV lower."}}, "g0w0": {"method": "Our DFT code ran G₀W₀ from r²SCAN, without spin–orbit coupling, on the host's own cell, with a k-mesh of 3×3×3, and on the defect's closed shells, with the supercell's 80 sites and one k-point. A closed shell's quasiparticle gives the level with the atoms held, and our own code corrects that for the cell's size, taking its charge as a point. VASP's energy of the relaxation that follows is added where an electron leaves, and subtracted where one arrives. A level that takes several electrons at once is the mean of its steps. These levels weren't converged in the cell's size or checked against measurements, and a d or f level can depend strongly on the functional from which G₀W₀ starts.", "host's_gap_eV": 5.8, "levels": {"(0/−2)": {"r²SCAN's_level_as_percent_of_HSE06's_gap": 82, "G₀W₀'s_level_above_its_valence_band_eV": 4.7, "as_percent_of_its_gap": 81, "steps": [{"from_charge": 0, "to_charge": -1, "G₀W₀'s_level_with_the_atoms_held_eV": 5.88, "r²SCAN's_relaxation_energy_eV": 0.63, "change_in_a_larger_supercell_eV": 0.01}, {"from_charge": -2, "to_charge": -1, "G₀W₀'s_level_with_the_atoms_held_eV": 3.05, "r²SCAN's_relaxation_energy_eV": 1.13, "change_in_a_larger_supercell_eV": -0.05}]}}}}, "HSE06": {"method": {"name": "HSE06 supercell at one k-point, with the atoms relaxed from where r²SCAN left them after a search in PBEsol, and corrected for its size, with r²SCAN's changes of energy in a larger supercell of 190 atoms", "program": "Our DFT code, after the semilocal runs in VASP 6.6.1, with our own scripts for the search, the relaxations and the size correction", "known_error": "As it's run here, against 18 measured levels of s and p elements on a site (13 in Si or Ge), this method was 0.08 eV off on average, or 9% of the gap (36% at worst), and mostly too high, where guessing mid-gap is 32% off. That passed our mark. The tests of the method as it's run here weren't blind: the calculation, and our rules for which values count, were refined after results on those cases had been seen, though nothing was fitted to them. It usually binds a localised hole less deeply than the study in r²SCAN does."}, "values": {"host_band_gap_eV": 5.43, "stable_charges": null, "transition_levels": [{"charges": "0/-2", "above_valence_band_eV": 4.52, "below_conduction_band_eV": 0.91}]}}, "DD-RSH-CAM": {"method": {"name": "DD-RSH-CAM supercell at one k-point, with the atoms relaxed from where r²SCAN left them after a search in PBEsol, and corrected for its size, with r²SCAN's changes of energy in a larger supercell of 190 atoms", "program": "Our DFT code, after the semilocal runs in VASP 6.6.1, with our own scripts for the search, the relaxations and the size correction", "known_error": "As it's run here, against 16 measured levels of s and p elements on a site (13 in Si or Ge), this method was 0.10 eV off on average, or 10% of the gap (42% at worst), and mostly too high, where guessing mid-gap is 31% off. That passed our mark. It gave no value for 2 more. The tests of the method as it's run here weren't blind: the calculation, and our rules for which values count, were refined after results on those cases had been seen, though nothing was fitted to them. Localised holes have come out over 1 eV too deep, which for Li in MgO is over 150% of the measured depth."}, "values": {"host_band_gap_eV": 6.54, "stable_charges": [1, 0, -2], "further_charges_may_be_stable": true, "transition_levels": [{"charges": "+1/0", "above_valence_band_eV": 1.63, "below_conduction_band_eV": 4.91}, {"charges": "0/-2", "above_valence_band_eV": 5.42, "below_conduction_band_eV": 1.12}], "capture_of_a_carrier": {"charge_before": 1, "captures": "electron", "zero_phonon_line_eV": 4.91, "relaxation_energy_eV": 1.66, "mean_phonon_energy_meV": 57, "huang_rhys_factor": 29.2, "classical_barrier_to_nonradiative_capture_eV": 1.6, "emission_peak_if_radiative_eV": 3.26, "emission_width_at_300_K_eV": 0.81}}}}, "agreement": "The functionals r²SCAN and DD-RSH-CAM agree that this defect can turn positive (a donor level) or negative (an acceptor level), and that it is stable at a charge of +1, 0 and −2. A level counts here however deep it is, and needn't dope the crystal. Further charges may be stable in each. The defect has no settled list of charges in HSE06. Of the levels that can be compared, (+1/0) differs most: r²SCAN and DD-RSH-CAM put it 17% and 25% of the way up their gaps, and differ by 8% of the gap. These results aren't independent: the hybrids start from r²SCAN's structures and spins, or from each other's, and try no other charge, and r²SCAN takes HSE06's band edges.", "formation_energy_from_the_elements_in_mid_gap": {"about": "The guest comes from its element at 0 K, and any atom that it replaces returns to its own, so no compound limits their chemical potentials. The Fermi level is in the middle of HSE06's gap, and each method has its own lowest charge there. The elements have r²SCAN's structures and magnetic orders in each method, but for weak moments and moves worth under 0.05 eV, and any change that r²SCAN found in a larger supercell is added in each. Unless it's noted otherwise, the r²SCAN and rev-vdW-DF2 values are VASP's, shifted by our DFT code's difference from it on single points in r²SCAN. The HSE06 value comes from the same code and supercells as its levels, with no dispersion forces. The rev-vdW-DF2 value comes from single points in VASP on r²SCAN's structures and spins, at each charge within 0.5 eV of the lowest in r²SCAN. HSE06's and rev-vdW-DF2's formation energies haven't been checked against measurements. HSE06's value rests on elemental Ta, and a hybrid is poorly suited to a metal with partly filled d bands.", "r²SCAN": {"program": "VASP, shifted towards our DFT code", "charge": 0, "energy_eV": 5.56}, "HSE06": {"program": "our DFT code", "charge": 0, "energy_eV": 5.58, "by_charge_with_fermi_level_at_valence_band_top_eV": {"0": 5.58, "−2": 14.62}}, "rev-vdW-DF2": {"program": "VASP, shifted towards our DFT code", "charge": 0, "energy_eV": 5.54}, "agreement": {"on_the_sign": "they agree", "spread_eV": 0.04, "spread_as_percent_of_the_mean_size": 1}}, "explaining_quantities": {"about": "These are for the first supercell, and the charges that came out stable, except those whose energy is only an estimate. Each functional relaxes from the last one's structure, and stops once it's predicted to gain under 8 meV more (16 in r²SCAN, after its first step), so distances may be a few hundredths of an Å off its own minimum, or still the last one's. One k-point can split bonds that should be equal, by as much as 6% for a soft centre in a narrow gap, and so a splitting of that size doesn't show a real distortion. A guest's move off its site may be false too. Orbitals are Kohn–Sham ones at the supercell's one k-point, which misses the band edges, and count from that functional's own valence-band top with no correction for the cell's charge, so they aren't transition levels. The nearest atoms needn't all be bonded.", "host_band_edges_on_r²SCAN's_structure_with_the_mean_potentials_aligned": {"r²SCAN": {"valence_band_top_eV": 0.0, "conduction_band_bottom_eV": 4.33}, "HSE06": {"valence_band_top_eV": -0.72, "conduction_band_bottom_eV": 4.71}}, "host_static_permittivity_in_r²SCAN_principal_values": [34.2, 39.5, 39.5], "r²SCAN": {"moments_and_shares": "within VASP's atomic spheres", "nearest_atoms_of_the_replaced_atom_Å": {"O": [1.92, 1.92, 1.92, 2.06, 2.07, 2.07]}, "by_charge": {"+2": {"is_settled": false, "nearest_atoms_Å": {"O": [1.93, 1.93, 1.96, 1.99, 2.02, 2.22]}, "guest_off_its_site_Å": 0.17, "largest_move_of_a_host_atom_Å": 0.8, "the_cell's_moment_μB": 0, "highest_filled_orbital": {"eV": 0.11, "percent_on_the_guest": 0}, "lowest_empty_orbital": {"eV": 3.65, "percent_on_the_guest": 12}}, "+1": {"nearest_atoms_Å": {"O": [1.94, 1.94, 1.97, 1.99, 2.0, 2.04]}, "guest_off_its_site_Å": 0.15, "largest_move_of_a_host_atom_Å": 0.21, "percent_of_the_trapped_carrier_on_the_guest": 0}, "0": {"nearest_atoms_Å": {"O": [1.95, 1.95, 1.95, 2.01, 2.01, 2.01]}, "guest_off_its_site_Å": 0.06, "largest_move_of_a_host_atom_Å": 0.03, "the_cell's_moment_μB": 0, "highest_filled_orbital": {"eV": -0.02, "percent_on_the_guest": 0}, "lowest_empty_orbital": {"eV": 4.39, "percent_on_the_guest": 10}}, "-2": {"nearest_atoms_Å": {"O": [2.14, 2.15, 2.15, 2.24, 2.25, 2.26]}, "guest_off_its_site_Å": 0.06, "largest_move_of_a_host_atom_Å": 0.29, "the_cell's_moment_μB": 0, "highest_filled_orbital": {"eV": 2.67, "percent_on_the_guest": 28}, "lowest_empty_orbital": {"eV": 4.42, "percent_on_the_guest": 0}}}}, "HSE06": {"moments_and_shares": "Hirshfeld's and Voronoi's, in our DFT code", "nearest_atoms_of_the_replaced_atom_Å": {"O": [1.91, 1.91, 1.91, 2.06, 2.06, 2.07]}, "by_charge": {"+2": {"is_settled": false, "nearest_atoms_Å": {"O": [1.93, 1.93, 1.97, 1.98, 2.03, 2.22]}, "guest_off_its_site_Å": 0.17, "largest_move_of_a_host_atom_Å": 0.82, "the_cell's_moment_μB": 0, "highest_filled_orbital": {"eV": 0.06, "percent_on_the_guest": 0}, "lowest_empty_orbital": {"eV": 5.01, "percent_on_the_guest": 16}}, "0": {"is_settled": false, "nearest_atoms_Å": {"O": [1.95, 1.95, 1.95, 2.02, 2.02, 2.02]}, "guest_off_its_site_Å": 0.05, "largest_move_of_a_host_atom_Å": 0.04, "the_cell's_moment_μB": 0, "highest_filled_orbital": {"eV": -0.04, "percent_on_the_guest": 0}, "lowest_empty_orbital": {"eV": 5.53, "percent_on_the_guest": 9}}, "-2": {"is_settled": false, "nearest_atoms_Å": {"O": [2.15, 2.16, 2.16, 2.25, 2.26, 2.26]}, "guest_off_its_site_Å": 0.04, "largest_move_of_a_host_atom_Å": 0.3, "the_cell's_moment_μB": 0, "highest_filled_orbital": {"eV": 2.97, "percent_on_the_guest": 26}, "lowest_empty_orbital": {"eV": 5.57, "percent_on_the_guest": 0}}}}, "DD-RSH-CAM": {"moments_and_shares": "Hirshfeld's and Voronoi's, in our DFT code", "nearest_atoms_of_the_replaced_atom_Å": {"O": [1.9, 1.9, 1.91, 2.06, 2.06, 2.06]}, "by_charge": {"+2": {"is_settled": false, "nearest_atoms_Å": {"O": [1.92, 1.92, 1.94, 1.97, 2.01, 2.21]}, "guest_off_its_site_Å": 0.17, "largest_move_of_a_host_atom_Å": 0.84, "the_cell's_moment_μB": 0, "highest_filled_orbital": {"eV": 0.11, "percent_on_the_guest": 0}, "lowest_empty_orbital": {"eV": 6.4, "percent_on_the_guest": 16}}, "+1": {"nearest_atoms_Å": {"O": [1.92, 1.92, 1.93, 1.97, 1.97, 2.08]}, "guest_off_its_site_Å": 0.2, "largest_move_of_a_host_atom_Å": 0.21, "the_cell's_moment_μB": 1, "moment_on_the_guest_μB": 0.01, "highest_filled_orbital": {"eV": -0.04, "percent_on_the_guest": 0}, "lowest_empty_orbital": {"eV": 3.91, "percent_on_the_guest": 1}}, "0": {"nearest_atoms_Å": {"O": [1.94, 1.94, 1.94, 2.0, 2.0, 2.0]}, "guest_off_its_site_Å": 0.06, "largest_move_of_a_host_atom_Å": 0.04, "the_cell's_moment_μB": 0, "highest_filled_orbital": {"eV": -0.04, "percent_on_the_guest": 0}, "lowest_empty_orbital": {"eV": 6.75, "percent_on_the_guest": 4}}, "-2": {"nearest_atoms_Å": {"O": [2.15, 2.15, 2.16, 2.25, 2.26, 2.26]}, "guest_off_its_site_Å": 0.03, "largest_move_of_a_host_atom_Å": 0.3, "the_cell's_moment_μB": 0, "highest_filled_orbital": {"eV": 3.34, "percent_on_the_guest": 28}, "lowest_empty_orbital": {"eV": 6.7, "percent_on_the_guest": 0}}}}}, "structure": {"host": {"relaxed_in": "r²SCAN", "relaxed_by": "our DFT code", "cell": {"a": 5.137, "c": 13.801}, "sites": [["Li", "6a", 0, 0, 0], ["Ta", "6a", 0, 0, 0.2171], ["O", "18b", 0.0471, 0.3436, 0.286]], "starting_structure": "a measured one from the Crystallography Open Database"}, "defect_in_r²SCAN": {"supercell_vectors_Å": [[5.137, -8.898, 0.0], [-5.137, -8.898, 0.0], [-5.137, -2.966, -9.201]], "the_16_nearest_atoms_from_the_guest_by_charge_Å": {"+2, not settled": [["O", -1.01, -1.39, 0.87], ["O", 1.61, -0.04, 1.07], ["O", 0.71, -1.29, -1.29], ["O", -1.54, 0.32, -1.21], ["O", 0.87, 1.45, -1.12], ["O", -0.98, 1.22, 1.58], ["Li", -0.09, 0.17, -2.94], ["Li", 2.62, -1.36, -0.61], ["Li", -2.58, -1.35, -0.78], ["O", -1.48, 0.39, 2.73], ["Li", 0.04, -2.85, 1.69], ["Li", 0.0, 3.23, -0.74], ["Li", 2.53, 1.63, 1.68], ["O", 1.96, -2.78, 1.04], ["Ta", 0.0, -2.82, -2.26], ["O", -3.52, -0.09, 0.99]], "+1": [["O", -0.7, 1.45, 1.08], ["O", 1.6, -0.25, 1.08], ["O", 0.85, 1.28, -1.24], ["O", -1.62, 0.06, -1.16], ["O", 0.61, -1.47, -1.21], ["O", -0.9, -1.43, 1.13], ["Li", -0.05, -0.08, -2.97], ["Li", -0.06, 2.97, -0.55], ["Li", 2.54, -1.56, -0.55], ["Li", -2.72, -1.57, -0.74], ["Li", 2.51, 1.42, 1.74], ["Li", -2.6, 1.4, 1.71], ["Li", 0.01, -3.13, 1.78], ["O", 1.53, 3.09, 1.1], ["Ta", 2.54, 1.42, -2.19], ["O", 3.5, 0.11, -1.19]], "0": [["O", 1.66, -0.19, 1.01], ["O", -1.0, -1.34, 1.0], ["O", -0.67, 1.54, 1.0], ["O", -1.55, 0.15, -1.27], ["O", 0.91, 1.28, -1.27], ["O", 0.66, -1.42, -1.26], ["Li", 0.0, 0.01, -2.95], ["Li", -2.55, -1.5, -0.62], ["Li", 2.57, -1.48, -0.62], ["Li", -0.01, 2.97, -0.61], ["Li", -0.01, -2.96, 1.66], ["Li", 2.57, 1.48, 1.67], ["Li", -2.57, 1.5, 1.68], ["O", 1.92, -2.92, 1.02], ["O", 1.57, 3.12, 1.02], ["O", -3.49, -0.19, 1.03]], "-2": [["O", -0.81, 1.74, 0.94], ["O", -1.12, -1.58, 0.92], ["O", 1.93, -0.18, 0.93], ["O", -1.66, 0.09, -1.5], ["O", 0.91, 1.39, -1.52], ["O", 0.76, -1.5, -1.5], ["Li", 0.0, 0.0, -2.95], ["Li", -2.53, -1.5, -0.72], ["Li", -0.02, 2.94, -0.72], ["Li", 2.57, -1.45, -0.71], ["Li", 0.0, -3.0, 1.57], ["Li", 2.6, 1.5, 1.57], ["Li", -2.6, 1.5, 1.58], ["O", 1.56, 3.1, 0.89], ["O", 1.91, -2.91, 0.9], ["O", -3.48, -0.2, 0.9]]}}}, "notes": {"on all the methods": ["Charges from +2 to −2 were calculated, in a supercell of 80 atoms whose images lie 10.3 Å apart. There, at one mean-value k-point, away from Γ, VASP relaxed 67 defect structures with PBEsol, and then, with r²SCAN, the best at each charge that the defect held. A relaxation stops, often at its first step in the second functional, once it is predicted to gain under 4 meV more in the first or 8 meV in the second (16 after its first step), and that gain is counted. One that runs out of steps may have up to 50 meV left. The size correction (after Kumagai and Oba) uses a static permittivity of 34 to 39 by axis. Of the structures in PBEsol, 24 began from random distortions, at charges of +2, 0, −1 and −2, and eleven of these came to no usable end. Where PBEsol left other forms near the best there, the lowest few were relaxed in r²SCAN too. Last, at +2, 16 in PBEsol began with two of the host's O atoms joined, which led to a lower state at a charge of +2. That stage, with its finds carried to nearby charges, lowered the first supercell's own state by 0.48 eV at +2.", "An electron that might trap itself beside it wasn't sought.", "This Sb has no valence electron left to give once the defect's charge is 0, so at +2 the further holes are on the host's atoms.", "Only the nearest neighbours are listed, so longer bonds may be left out.", "Every value leaves out spin–orbit coupling, which in r²SCAN narrows the host's gap by 0.12 eV (3%).", "The host was relaxed with its symmetry kept. On a coarser k-mesh that both codes took, VASP's gap with the supercell's PAW files differs from our DFT code's in HSE06 by −0.098 eV (−1.8%), and in DD-RSH-CAM by −0.198 eV (−3.0%). The conduction-band bottom is set by our DFT code's gap, so depths below it from VASP's cells would change by as much against VASP's own.", "DD-RSH-CAM's share of exact exchange comes from the electronic permittivity in r²SCAN, and wasn't made self-consistent. Fitted to the screening in the random-phase approximation on r²SCAN's bands, its inverse range is 1.42 Å⁻¹.", "The search can still miss a lower structure. In 91 settled defects of a random sample, twelve further random starting structures at each charge that they held lowered the least energy at some Fermi level by over 0.1 eV in 11, in r²SCAN's first supercell. The median of those falls was 0.4 eV (17% of the gap), and the largest 1.9 eV. Counting unstable charges too, 27 of 424 states fell by over 0.1 eV. This record's values include no such further random structures.", "At a charge of +2, the search's last stage replaced its earlier state, for a gain of under 0.5 eV. That earlier state could still be the lower in a larger supercell or a hybrid.", "To scale any error here, 0.1 eV is 1.8% of this crystal's gap in HSE06. The tests and other runs of ours that the methods' notes cite mostly used earlier builds of the programs."], "on r²SCAN": ["Aligned by the mean electrostatic potential, HSE06's valence-band top lies 0.72 eV below r²SCAN's, and its conduction-band bottom 0.38 eV above r²SCAN's, whose gap is 4.33 eV with the supercell's settings. Unless it is said below, a deep level stays put while those edges move, so its depth changes by that edge's shift.", "With r²SCAN, VASP also relaxed the states that are stable or nearly so in a larger supercell, of 190 atoms whose images lie 13.7 Å apart, and corrected them likewise. That changed their energies by −0.07 eV at +2, −0.01 eV at +1 with the hole trapped, −0.02 eV at 0, −0.01 eV at −1 and −0.05 eV at −2. The results include those changes, while the structures and the relaxation that follows a capture are the first cell's. Any other charge takes the change of the nearest one that was repeated without a trapped carrier. Counting from the valence-band top, the first cell alone gave (+2/+1) unsettled at 0.51 eV; (+1/0) at 0.96 eV; (0/−2) at 4.48 eV.", "At the level (+1/0) the hole is localised on a single O (one with 2 Li, 1 Sb and 1 Ta neighbours). Its energy is taken from the orbital that it empties, in the distorted cell with that orbital filled, since r²SCAN would spread it out, and moves with the valence-band top from r²SCAN to HSE06. The level (0/−2) takes more than one electron at once (negative U), and there the charge −1 lies 0.37 eV higher.", "At a charge of 0, it has 6 O at 1.95 to 2.01 Å, where Ta had 6 O at 1.91 to 2.07 Å. At a charge of +2, it has 6 O at 1.93 to 2.22 Å, where Ta had 6 O at 1.91 to 2.07 Å, and 2 O atoms have moved 0.8 Å off their sites, and two O have formed a bond of 1.50 Å. At a charge of −2, it has 6 O at 2.14 to 2.26 Å, where Ta had 6 O at 1.91 to 2.07 Å. At a charge of +1 the defect has the localised hole. 79% of its orbital is on one O. The O's bond to Sb, of 1.95 Å, lengthens by 0.08 Å, its 2 bonds to Li, of 2.01 to 2.25 Å, lengthen by between 0.03 and 0.36 Å, and its bond to Ta, of 2.05 Å, lengthens by 0.22 Å. The O moves 0.20 Å relative to those neighbours.", "At a charge of −2 the defect can capture a hole from the valence-band top, which frees 4.09 eV. The atoms then move, by 1.7 amu^½ Å in mass-weighted distance, and give 1.13 eV to phonons, so the emission peaks at 2.96 eV. Of that relaxation, 0.33 eV is the correction for the cell's size, mostly for the ions' polarisation beyond it. The motion and its forces are only those within the cell. By the forces that set off that motion, the phonons' mean energy is 75 meV, and so the Huang–Rhys factor is 15. That makes the band 0.69 eV wide at half its height in the cold, and 0.73 eV at 300 K. The two states' parabolas cross 1.9 eV up, which is the classical barrier to capture without light. Any error in HSE06's gap passes into these energies. This capture is at the level (−1/−2), 4.09 eV above the valence-band top and 1.35 eV below the conduction-band bottom. That isn't among the levels above, since the state at a charge of −1 misses being stable by 0.37 eV where it comes nearest. In that state, with one unpaired electron, it has 6 O at 2.03 to 2.13 Å, where Ta had 6 O at 1.91 to 2.07 Å. Stiff modes rule the phonons' mean energy, so the Huang–Rhys factor is a lower bound. The hole is taken from its band's edge, though by this method it first traps itself in this crystal, by 0.79 eV, which would lower the zero-phonon line by as much. In our tests of an earlier version of this method in GaN, emission peaks were 0.15 to 0.9 eV too low, or 4 to 26% of its gap.", "At a charge of +2, some of the holes are in a bond between the host's own O atoms. In r²SCAN the lowest such bond that we found in the perfect crystal, calculated likewise, has its own level (+2/0) 0.78 eV above the valence-band top. The defect's state in r²SCAN lies about as low as it would with such holes in such bonds far away, so they are taken as the host's, and that method counts no charge from +2 up. By this method a hole also traps itself in the perfect crystal, by 0.79 eV, so no more than the rest of its depth binds it to the defect. Whether a charge more positive than +1 is stable isn't known, since that turns on an energy that this method can't give.", "These numbers aren't settled, and are only for information. With the Fermi level at the valence-band top, the formation energy came out at −1.42 eV at a charge of +2. Counted from the valence-band top, the runs put the level (+2/+1) at 0.57 eV.", "O₂ is taken as no richer than at 1000 K and 1 bar, and all else is at 0 K. With the Fermi level less than 0.85 eV above the valence-band top, or less than 0.93 eV below the conduction-band bottom, its energy is below zero, so it would form until it had pushed the Fermi level back.", "In such a compound of Ta, HSE06's gap may be too wide as well as too narrow, and the levels' depths err with it. The edges' error also passes into the formation energies of charged states, and of those with a shallow or localised carrier.", "The chemical potentials rest on energies at 0 K in r²SCAN, by our DFT code, of the elements, the host and any competing phases, each relaxed within its symmetry and searched for lower magnetic states in small cells. Those phases were picked from lists of known and predicted crystals by earlier calculations and learned potentials' estimates, so one may have been missed. Unmeasured cells that seem to be only the host with a little of the guest weren't counted.", "The formation energy depends only on the difference between the two chemical potentials, and other pairs may give the same.", "Between the charges +2 and 0 this Sb's Bader charge changes by only 0.05 e, so the carriers that make that difference probably lie mostly on the host's atoms."], "on HSE06": ["Our DFT code then relaxed the perfect cell and five of the defect's structures in HSE06, on the same lattice. The perfect cell's atoms moved by up to 0.02 Å, which gained 0.08 eV, and the defect's structures were given the same moves beforehand. The valence-band top and the gap of 5.43 eV are HSE06's by our DFT code for the crystal's own cell, whose atoms were relaxed likewise, but on a k-mesh and with its symmetry kept. That narrowed the gap by 0.01 eV.", "At a charge of +2, some of the holes are in a bond between the host's own O atoms. In HSE06 the lowest such bond that we found in the perfect crystal, calculated likewise, has its own level (+2/0) 0.88 eV above the valence-band top. The defect's state in HSE06 lies about as low as it would with such holes in such bonds far away, so they are taken as the host's, and that method counts no charge from +2 up. Whether a charge more positive than 0 is stable isn't known.", "At each structure's end our DFT code searched for a lower electronic state, with the net spin free. The atoms were held in that search, so it can miss a state that is lower only once they have moved. For the states that count it found none more than 0.03 eV lower.", "With r²SCAN, VASP also relaxed the states that are stable or nearly so in a larger supercell, of 190 atoms whose images lie 13.7 Å apart, and corrected them likewise. That changed their energies by −0.07 eV at +2, −0.01 eV at +1, −0.02 eV at 0, −0.01 eV at −1 and −0.05 eV at −2. HSE06 wasn't run in that cell, and its energies at those charges are given the same changes. Any other charge takes the change of the nearest one that was repeated without a trapped carrier. Where its own hole is spread and not trapped, that state takes the change of the one without it.", "As the Fermi level rises through the gap, the defect's charge seems to go from +2 to 0, then −2. (+2/0) isn't settled, and came out 0.87 eV above the valence-band top and 4.56 eV below the conduction-band bottom. It takes more than one electron at once (negative U), and there the charge +1 lies 0.26 eV higher. (0/−2) lies 4.52 eV above the valence-band top and 0.91 eV below the conduction-band bottom. It takes more than one electron at once (negative U), and there the charge −1 lies 0.48 eV higher.", "Counting from the valence-band top, the study from r²SCAN's energies, in HSE06's gap of 5.44 eV on r²SCAN's structure, has (+2/+1) unsettled at 0.57 eV; (+1/0) at 0.95 eV; (0/−2) at 4.46 eV. That study's energy at a charge of +1 isn't plain r²SCAN's, whose self-interaction tends to spread a carrier. The trapped hole's energy is taken from its orbital, as calculated in the same structure without that carrier. Not all of that study's levels are settled.", "At a charge of 0, it has 6 O at 1.95 to 2.02 Å, where Ta had 6 O at 1.90 to 2.07 Å. At a charge of +2, it has 6 O at 1.93 to 2.22 Å, where Ta had 6 O at 1.90 to 2.07 Å, and 2 O atoms have moved 0.8 Å off their sites, and two O have formed a bond of 1.48 Å. At a charge of −2, it has 6 O at 2.15 to 2.26 Å, where Ta had 6 O at 1.90 to 2.07 Å.", "The defect's own relaxation in HSE06 gained 0.05 eV at +2, 0.03 eV at +1, 0.01 eV at 0, 0.01 eV at −1 and 0.02 eV at −2. With self-interaction taken out, the study in r²SCAN traps a hole 0.95 eV from the valence-band top, at a charge of +1. Methods can differ by half an eV or more on such a carrier, even on one structure.", "The following capture's numbers are only for information, and aren't settled, since one of its two states isn't counted as stable. At a charge of −2 the defect can capture a hole from the valence-band top, which frees 4.04 eV. The atoms then move, by 1.7 amu^½ Å in mass-weighted distance, and give 1.22 eV to phonons, so the emission peaks at 2.82 eV. Of that relaxation, 0.34 eV is the correction for the cell's size, mostly for the ions' polarisation beyond it. The motion and its forces are only those within the cell. By the forces that set off that motion, the phonons' mean energy is 78 meV, and so the Huang–Rhys factor is 16. That makes the band 0.73 eV wide at half its height in the cold, and 0.76 eV at 300 K. The two states' parabolas cross 1.6 eV up, which is the classical barrier to capture without light. Any error in HSE06's gap passes into these energies. This capture is at the level (−1/−2), 4.04 eV above the valence-band top and 1.39 eV below the conduction-band bottom. That isn't among the levels above, since the state at a charge of −1 misses being stable by 0.48 eV where it comes nearest. In that state, with one unpaired electron, it has 6 O at 2.04 to 2.14 Å, where Ta had 6 O at 1.90 to 2.07 Å.", "In such a compound of Ta, HSE06's gap may be too wide as well as too narrow, and the levels' depths err with it."], "on DD-RSH-CAM": ["Our DFT code then relaxed the perfect cell and five of the defect's structures in DD-RSH-CAM, on the same lattice. The perfect cell's atoms moved by up to 0.04 Å, which gained 0.30 eV, and the defect's structures were given the same moves beforehand. The valence-band top and the gap of 6.54 eV are DD-RSH-CAM's by our DFT code for the crystal's own cell, whose atoms were relaxed likewise, but on a k-mesh and with its symmetry kept. That narrowed the gap by 0.01 eV. DD-RSH-CAM's share of exact exchange falls from 100% at short range to 22% at long range, which is the inverse of the crystal's electronic permittivity, and is half way between at 0.3 Å. Where a band edge is made of d levels whose shell isn't full, DD-RSH-CAM's gap can be far too wide: by 1 to 3 eV in the monoxides from MnO to NiO (Liu et al., 2020, J. Phys.: Condens. Matter 32, 015502). In our tests it is 0.7 eV too wide in TiO₂, whose shell is empty, and in LiCoO₂, whose cobalt has no moment, it is 6.5 eV where HSE06 gives 4.2.", "At a charge of +2, some of the holes are in a bond between the host's own O atoms. In DD-RSH-CAM the lowest such bond that we found in the perfect crystal, calculated likewise, has its own level (+2/0) 1.66 eV above the valence-band top. The defect's state in DD-RSH-CAM lies 0.06 eV higher than it would with such holes in such bonds far away, so they are taken as the host's, and that method counts no charge from +2 up. Whether a charge more positive than +1 is stable isn't known.", "At each structure's end our DFT code searched for a lower electronic state, with the net spin free. The atoms were held in that search, so it can miss a state that is lower only once they have moved. For the states that count it found none more than 0.03 eV lower.", "With r²SCAN, VASP also relaxed the states that are stable or nearly so in a larger supercell, of 190 atoms whose images lie 13.7 Å apart, and corrected them likewise. That changed their energies by −0.07 eV at +2, −0.01 eV at +1, −0.02 eV at 0, −0.01 eV at −1 and −0.05 eV at −2. DD-RSH-CAM wasn't run in that cell, and its energies at those charges are given the same changes. Any other charge takes the change of the nearest one that was repeated without a trapped carrier. Where its own hole is spread and not trapped, that state takes the change of the one without it.", "As the Fermi level rises through the gap, the defect's charge seems to go from +2 to +1, then 0, then −2. (+2/+1) isn't settled, and came out 1.63 eV above the valence-band top and 4.92 eV below the conduction-band bottom. (+1/0) lies 1.63 eV above the valence-band top and 4.91 eV below the conduction-band bottom. (0/−2) lies 5.42 eV above the valence-band top and 1.12 eV below the conduction-band bottom. It takes more than one electron at once (negative U), and there the charge −1 lies 0.54 eV higher.", "Counting from the valence-band top, the study from r²SCAN's energies, in HSE06's gap of 5.4 eV, has (+2/+1) unsettled at 0.57 eV; (+1/0) at 0.95 eV; (0/−2) at 4.46 eV. That puts (+1/0) 4.49 eV and (0/−2) 0.98 eV below HSE06's conduction-band bottom. That study's energy at a charge of +1 isn't plain r²SCAN's, whose self-interaction tends to spread a carrier. The trapped hole's energy is taken from its orbital, as calculated in the same structure without that carrier. Not all of that study's levels are settled.", "At a charge of 0, it has 6 O at 1.94 to 2.00 Å, where Ta had 6 O at 1.90 to 2.07 Å. At a charge of +1, with one unpaired electron and 87% of the atoms' spin on one O, it has 6 O at 1.92 to 2.08 Å, where Ta had 6 O at 1.90 to 2.07 Å. At a charge of +2, it has 6 O at 1.92 to 2.21 Å, where Ta had 6 O at 1.90 to 2.07 Å, and 2 O atoms have moved 0.8 Å off their sites, and two O have formed a bond of 1.44 Å. At a charge of −2, it has 6 O at 2.15 to 2.26 Å, where Ta had 6 O at 1.90 to 2.07 Å.", "The defect's own relaxation in DD-RSH-CAM gained 0.11 eV at +2, 0.05 eV at +1, 0.01 eV at 0, 0.02 eV at −1 and 0.04 eV at −2. With self-interaction taken out, the study in r²SCAN traps a hole 0.95 eV from the valence-band top, at a charge of +1. Methods can differ by half an eV or more on such a carrier, even on one structure.", "At a charge of +1 the defect can capture an electron from the conduction-band bottom, which frees 4.91 eV. The atoms then move, by 3.2 amu^½ Å in mass-weighted distance, and give 1.66 eV to phonons, so the emission peaks at 3.26 eV. Of that relaxation, 0.42 eV is the correction for the cell's size, mostly for the ions' polarisation beyond it. The motion and its forces are only those within the cell. By the forces that set off that motion, the phonons' mean energy is 57 meV, and so the Huang–Rhys factor is 29. That makes the band 0.72 eV wide at half its height in the cold, and 0.81 eV at 300 K. The two states' parabolas cross 1.6 eV up, which is the classical barrier to capture without light. Any error in DD-RSH-CAM's gap passes into these energies. Stiff modes rule the phonons' mean energy, so the Huang–Rhys factor is a lower bound. This hybrid's light, as it's calculated here, wasn't checked against measurement.", "The search can miss holes that are trapped on separate anions, and the hybrid was given a further start for them only where its notes say so, on one choice of atoms. So a state with several holes may lie lower than any here, by some tenths of an eV or more, which would move or add levels on the valence band's side."]}, "run_times": ["HSE06 single point, with a search for lower states, in our DFT code, 2 runs (80 atoms): 482 to 942 s each on 8 vCPUs (AMD EPYC, Intel Xeon).", "HSE06 relaxation, with a search for lower states, in our DFT code, 6 runs (80 atoms): 239 to 1,074 s each on 8 vCPUs (AMD EPYC, Intel Xeon).", "HSE06 band edges of the host in our DFT code (10 atoms): 16 s on 16 vCPUs (AMD EPYC).", "HSE06 relaxation of the host's own cell in our DFT code (10 atoms): 72 s on 8 vCPUs (Intel Xeon).", "HSE06 band edges of the host in our DFT code (10 atoms): 183 s on 8 vCPUs (Intel Xeon).", "DD-RSH-CAM single point, with a search for lower states, in our DFT code, 2 runs (80 atoms): 613 to 719 s each on 8 vCPUs (AMD EPYC, Intel Xeon).", "DD-RSH-CAM relaxation, with a search for lower states, in our DFT code, 6 runs (80 atoms): 610 to 2,938 s each on 8 vCPUs (AMD EPYC, Intel Xeon).", "DD-RSH-CAM band edges of the host in our DFT code (10 atoms): 32 s on 16 vCPUs (AMD EPYC).", "DD-RSH-CAM relaxation of the host's own cell in our DFT code (10 atoms): 115 s on 8 vCPUs (AMD EPYC).", "DD-RSH-CAM band edges of the host in our DFT code (10 atoms): 120 s on 8 vCPUs (AMD EPYC).", "HSE06 single point of a reference in our DFT code, 2 runs (1 to 2 atoms): 27 to 36 s each on 8 vCPUs (AMD EPYC).", "r²SCAN single point, with a search for lower states, in our DFT code, 5 runs (80 atoms): 46 to 434 s each on 8 vCPUs (AMD EPYC, Intel Xeon).", "r²SCAN single point of a reference in our DFT code, 2 runs (1 to 2 atoms): 4 to 5 s each on 8 vCPUs (AMD EPYC).", "G₀W₀ of the host in our DFT code (10 atoms): 7 s on 16 vCPUs (AMD EPYC).", "G₀W₀ of a doped supercell in our DFT code, 2 runs (80 atoms): 70 to 74 s each on 16 vCPUs (AMD EPYC)."]}